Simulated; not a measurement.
{"case": "P in place of Si at the interface of Al(001) on Si(001)", "method": "The results below are calculated by density functional theory, and not measured. Each follows the name of its functional. The learned potential PET-MAD relaxed 178 starting structures. From its lowest and displacements of the best, r²SCAN in our DFT code (PAW, 500 eV, Gaussian smearing of 0.1 eV) relaxed 18 to 0.02 eV/Å on a shifted 3×3 k-mesh, and gave the listed sites' values on 6×6. The slab has a dipole correction. Its two ends are held, at the distance that PET-MAD's relaxation or else the clean cell gave, unless r²SCAN's stress across it was over 0.3 GPa and so reset that. HSE06, also in our DFT code, ran on the whole cell at r²SCAN's structures. Its value is its difference from r²SCAN on 4×4, added to r²SCAN's. Taking that on 3×3 instead moves the energies and shifts that are given by up to 0.01 eV. For 3 of HSE06's sites our DFT code warned that a state with a gap or unpaired electrons might lie lower, which wasn't pursued. Band edges are the bulk crystal's in the same functional, placed in the cell by the potential at its atoms. For the lower density, only each region's lowest site, and any undistorted rival of a distorted one, were relaxed again by r²SCAN in a wider cell, with spin where they had it and values on 2×2. The meshes leave a change of under about 0.03 eV between the densities unresolved. A site has spin only where a moment is given. Nothing has spin–orbit coupling.", "check_against_measurements": "This method failed its check against measurements: r²SCAN missed 14 segregation and partition energies at silicides and germanides by 0.46 eV (root mean square), against 0.28 eV for guessing zero, though nearly all of those rest on one study each and about half weren't at equilibrium. Its shifts at the lowest site missed 22 measured changes in the effective barrier, mostly at unknown densities of dopant, by 0.26 eV, against 0.29 eV for guessing no change, and had the right sign for only 11 of the 15 that were 0.1 eV or more. No measurement tested the segregation energy from the semiconductor's interior, which site is lowest, the barriers themselves, or any value in HSE06 or at the lower density.", "numerical_checks": "In 24 cases at contacts, r²SCAN single points in VASP came within 0.08 eV of our DFT code's for one segregation energy each and any shift, and a finer k-mesh moved those by up to 0.04 eV. A longer search found no lower site for that energy but for a form of Se in Si that only a dense sheet can take. A slab thinner by a fifth moved four dopants' energies at one contact by up to 0.07 eV from the semiconductor's interior and 0.13 eV from the metal's.", "limits": "This is one ordered interface at 0 K, with one dopant atom in each cell. It has no steps, dislocations, vacancies, clusters or second phases, which can dominate a real sample, and nothing tests whether so much of the dopant would dissolve.", "interface": "Calculated figures here are r²SCAN's, unless another method is named. Al (fcc, space group Fm-3m, with a = 3.99 Å before straining) is laid with its (001) face on Si(001), and its [1 0 0] direction along the semiconductor's [1 1 0]. The semiconductor has r²SCAN's own lattice, and the contact is strained to fit it, by −3.6% both along that direction and across it. That leaves it under a mean compression of 4.2 GPa, which a relaxed film lacks. That stress raises a dopant's energy inside the contact by about 0.13 eV for each 5 Å³ that it adds, and does the opposite for one that shrinks the crystal. This orientation was picked because it fits a small cell, and needn't be the one in which a real film grows. The Si ends in a plane of 4 Si. The next plane has 4 Al, and the one over it 8 Al. The bonds from the semiconductor to the contact, up to 1.2 times the sum of the covalent radii, are 8 Si–Al of 2.47 Å. The slab has 28 Å of the semiconductor under 14 Å of the contact. The contact's far face is held on the strained crystal's sites, and is bare. Hydrogen closes every bond of the semiconductor's far face. The learned potential PET-MAD searched over where the contact begins and how the two lie, with single atoms of Al added or removed, and r²SCAN relaxed 10 of its lowest structures. The lowest of those was taken. Short anneals with that potential then found no lower arrangement of the same atoms. The search may have missed a lower structure, and kept only abrupt ones, so any mixing or further reaction of the two crystals is left out. The structure wasn't compared with a measured one.", "definitions": "The segregation energy is that of the cell with P on the lowest site found at the interface, less that with it on the lowest found in one side's interior, both in place of Si. It is negative where the dopant prefers the interface, which reaches from about 3.7 Å under the boundary to 3.8 Å over it. The boundary is the height at which Si, below, meets Al. The energies in sites count from that lowest site at the interface. Every cell is neutral and has one dopant, so in an interior too the dopants form a sheet. Its carriers can pass to the other side, 1 to 2 nm away, so that reference isn't a bulk crystal's at a set Fermi level. The shift is the doped cell's barrier for electrons less the clean cell's, from the electrostatic potential at the deep atoms of each side, so that it includes any band bending in the first 1 to 2 nm. The barrier for holes changes by as much the other way. A barrier lies between the Fermi level and a band edge of bulk Si, and is negative where the Fermi level is in that band. P was also tried in place of Al or as an interstitial, with DFT only where the potential put that near the lowest. Sites that replace different atoms are compared at the chemical potentials that the crystals Si and Al set.", "warnings": ["Some of these results are doubtful; see the notes after them."], "dopant_density_in_1e14_per_cm2": 1.69, "segregation_energy_eV": {"from the interior of Si": {"r2SCAN": -1.43, "HSE06": -1.57}}, "electron_barrier_shift_eV": {"r2SCAN": -0.11, "HSE06": -0.15}, "lowest_site_at_the_interface": {"relaxed_in": "r2SCAN", "place": "the first atomic layer of Si", "sort": "in place of Si", "height_over_the_boundary_A": -0.8, "neighbours": "2 Si at 2.32 to 2.33 Å and 2 Al at 2.41 to 2.42 Å", "replaces_atom": 81}, "barriers_eV": {"r2SCAN": {"clean": {"for electrons": 0.63, "for holes": 0.15}, "doped": {"for electrons": 0.52, "for holes": 0.26}}, "HSE06": {"clean": {"for electrons": 0.87, "for holes": 0.28}, "doped": {"for electrons": 0.72, "for holes": 0.43}}}, "at_a_lower_density_in_r2SCAN": {"dopant_density_in_1e14_per_cm2": 0.42, "segregation_energy_eV": {"from the interior of Si": -1.21}, "electron_barrier_shift_eV": -0.02, "neighbours_at_the_interface": "2 Si at 2.31 Å and 2 Al at 2.41 Å"}, "over_all_sorts_of_site_in_r2SCAN": {"lowest_sort": {"at the interface": "in place of Si", "inside Si": "in place of Si", "inside Al": "in place of Al"}, "segregation_energy_eV": {"from the interior of Si": -1.43, "from the interior of Al": -1.47}, "electron_barrier_shift_eV": -0.11}, "sites": [{"relaxed_in": "r2SCAN", "place": "the interior of Si", "sort": "in place of Si", "height_over_the_boundary_A": -15.7, "neighbours": "4 Si at 2.36 Å", "replaces_atom": 43, "counts_as_the_interface": false, "energy_eV": {"r2SCAN": 1.43, "HSE06": 1.57}, "raises_the_upper_ends_levels_against_the_lowers_by_eV": {"r2SCAN": 0.74}}, {"relaxed_in": "r2SCAN", "place": "the sixth atomic layer of Si", "sort": "in place of Si", "height_over_the_boundary_A": -7.6, "neighbours": "4 Si at 2.35 to 2.36 Å", "replaces_atom": 49, "counts_as_the_interface": false, "energy_eV": {"r2SCAN": 1.21}, "raises_the_upper_ends_levels_against_the_lowers_by_eV": {"r2SCAN": 0.67}}, {"relaxed_in": "r2SCAN", "place": "the third atomic layer of Si", "sort": "in place of Si", "height_over_the_boundary_A": -3.5, "neighbours": "4 Si at 2.34 to 2.36 Å", "replaces_atom": 79, "counts_as_the_interface": true, "energy_eV": {"r2SCAN": 0.84, "HSE06": 0.85}, "electron_barrier_shift_eV": {"r2SCAN": -0.54, "HSE06": -0.65}}, {"relaxed_in": "r2SCAN", "place": "the second atomic layer of Si", "sort": "in place of Si", "height_over_the_boundary_A": -2.2, "neighbours": "4 Si at 2.33 to 2.34 Å", "replaces_atom": 80, "counts_as_the_interface": true, "energy_eV": {"r2SCAN": 0.78}, "electron_barrier_shift_eV": {"r2SCAN": -0.34}}, {"relaxed_in": "r2SCAN", "place": "the first atomic layer of Si", "sort": "in place of Si", "height_over_the_boundary_A": -0.8, "neighbours": "2 Si at 2.32 to 2.33 Å and 2 Al at 2.41 to 2.42 Å", "replaces_atom": 81, "counts_as_the_interface": true, "energy_eV": {"r2SCAN": 0.0, "HSE06": 0.0}, "electron_barrier_shift_eV": {"r2SCAN": -0.11, "HSE06": -0.15}}, {"relaxed_in": "r2SCAN", "place": "the interior of Al", "sort": "in place of Al", "height_over_the_boundary_A": 7.3, "neighbours": "8 Al at 2.58 to 2.71 Å", "replaces_atom": 117, "moved_off_that_site_A": 0.4, "counts_as_the_interface": false, "energy_eV": {"r2SCAN": 1.47}}], "change_in_an_electrons_potential_energy": {"about": "In r²SCAN, with the dopant on that lowest site: the median over the other atoms in slices of 4 Å, against the deep atoms of Si.", "height_over_the_boundary_A": [-29, -25, -21, -18, -15, -11, -6, -2, 2, 6, 10, 14], "eV": [0.0, 0.0, 0.0, 0.0, 0.0, -0.01, -0.01, -0.01, 0.1, 0.1, 0.11, 0.11]}, "structures": {"about": "Cartesian positions in Å, both relaxed in r²SCAN. The doped one has the lowest site at the interface, and began from PET-MAD's relaxed structure. Atoms count from 1.", "cell": [[7.6993, 0.0, 0.0], [0.0, 7.6993, 0.0], [0.0, 0.0, 58.7949]], "boundary_z": 37.15, "held_atoms": [1, 2, 9, 10, 17, 18, 25, 26, 33, 34, 35, 36, 37, 38, 39, 40, 120, 121, 125, 126, 130, 131, 135, 136, 140, 141, 145, 146, 150, 151, 155, 156], "clean": ["Si 3.554 3.855 7.652", "Si 3.903 5.779 8.937", "Si 5.823 1.931 10.297", "Si 5.786 3.855 11.657", "Si 0.012 0.006 13.018", "Si 0.014 1.931 14.380", "Si 1.939 5.780 15.741", "Si 1.939 0.006 17.103", "Si 3.555 0.004 7.651", "Si 3.902 1.929 8.937", "Si 5.823 5.780 10.297", "Si 5.786 0.006 11.657", "Si 0.012 3.856 13.018", "Si 0.014 5.780 14.379", "Si 1.939 1.931 15.741", "Si 1.939 3.855 17.103", "Si 7.404 3.855 7.652", "Si 0.053 5.780 8.937", "Si 1.974 1.931 10.297", "Si 1.937 3.856 11.657", "Si 3.861 0.006 13.018", "Si 3.864 1.931 14.380", "Si 5.789 5.780 15.741", "Si 5.788 0.006 17.103", "Si 7.404 0.006 7.652", "Si 0.053 1.931 8.937", "Si 1.973 5.780 10.297", "Si 1.936 0.006 11.657", "Si 3.861 3.856 13.018", "Si 3.864 5.780 14.380", "Si 5.789 1.931 15.741", "Si 5.788 3.856 17.103", "H 2.081 3.857 7.451", "H 4.120 3.857 6.278", "H 2.081 0.005 7.449", "H 4.121 0.006 6.278", "H 0.270 3.855 6.278", "H 5.930 3.857 7.451", "H 5.930 0.009 7.452", "H 0.269 0.007 6.278", "Si 3.864 3.855 18.464", "Si 3.864 5.780 19.826", "Si 5.788 1.931 21.188", "Si 5.788 3.856 22.549", "Si 0.014 0.006 23.911", "Si 0.014 1.931 25.272", "Si 1.939 5.780 26.633", "Si 1.939 0.006 27.994", "Si 3.863 3.856 29.355", "Si 3.864 0.006 18.464", "Si 3.864 1.931 19.826", "Si 5.788 5.781 21.188", "Si 5.788 0.006 22.549", "Si 0.014 3.856 23.911", "Si 0.014 5.781 25.272", "Si 1.939 1.931 26.633", "Si 1.939 3.856 27.994", "Si 3.863 0.006 29.355", "Si 0.014 3.856 18.464", "Si 0.014 5.780 19.826", "Si 1.939 1.931 21.188", "Si 1.939 3.856 22.549", "Si 3.863 0.006 23.911", "Si 3.863 1.931 25.272", "Si 5.788 5.780 26.633", "Si 5.788 0.006 27.994", "Si 0.014 3.856 29.355", "Si 0.014 0.006 18.464", "Si 0.014 1.931 19.826", "Si 1.939 5.780 21.188", "Si 1.939 0.006 22.549", "Si 3.863 3.856 23.911", "Si 3.863 5.781 25.272", "Si 5.788 1.931 26.633", "Si 5.788 3.856 27.994", "Si 0.014 0.006 29.355", "Si 3.863 5.781 30.716", "Si 5.788 1.931 32.077", "Si 5.788 3.856 33.435", "Si 0.014 0.006 34.800", "Si 0.014 1.931 36.151", "Si 3.863 1.931 30.716", "Si 5.788 5.781 32.077", "Si 5.788 0.006 33.435", "Si 0.014 3.856 34.800", "Si 0.014 5.781 36.151", "Al 5.788 1.931 37.675", "Al 3.863 1.932 39.678", "Al 1.939 1.932 41.800", "Al 1.939 0.007 39.633", "Al 0.014 0.007 41.748", "Al 5.788 5.781 37.675", "Al 3.863 5.781 39.678", "Al 1.939 5.781 41.800", "Al 1.938 3.856 39.633", "Al 0.014 3.856 41.748", "Si 0.014 5.780 30.716", "Si 1.939 1.931 32.077", "Si 1.939 3.856 33.435", "Si 3.863 0.006 34.800", "Si 3.863 1.931 36.151", "Si 0.014 1.931 30.716", "Si 1.939 5.781 32.077", "Si 1.939 0.006 33.435", "Si 3.863 3.856 34.800", "Si 3.863 5.781 36.151", "Al 1.938 1.931 37.675", "Al 0.014 1.931 39.678", "Al 5.788 1.932 41.800", "Al 5.788 0.007 39.633", "Al 3.863 0.007 41.748", "Al 1.938 5.781 37.675", "Al 0.014 5.781 39.678", "Al 5.788 5.781 41.800", "Al 5.788 3.856 39.633", "Al 3.863 3.856 41.748", "Al 3.863 1.932 43.918", "Al 1.938 1.932 45.996", "Al 0.014 1.932 48.090", "Al 5.788 1.932 50.223", "Al 3.859 1.932 52.295", "Al 1.939 0.007 43.880", "Al 0.014 0.007 45.993", "Al 5.788 0.007 48.079", "Al 3.863 0.007 50.223", "Al 1.935 0.007 52.295", "Al 3.863 5.781 43.918", "Al 1.938 5.781 45.996", "Al 0.014 5.781 48.090", "Al 5.788 5.782 50.223", "Al 3.859 5.782 52.295", "Al 1.939 3.857 43.880", "Al 0.014 3.857 45.993", "Al 5.788 3.857 48.079", "Al 3.863 3.857 50.223", "Al 1.935 3.857 52.295", "Al 0.014 1.932 43.918", "Al 5.788 1.932 45.996", "Al 3.863 1.932 48.090", "Al 1.938 1.932 50.223", "Al 0.010 1.932 52.295", "Al 5.788 0.007 43.880", "Al 3.863 0.007 45.993", "Al 1.939 0.007 48.079", "Al 0.013 0.007 50.223", "Al 5.784 0.007 52.295", "Al 0.014 5.781 43.918", "Al 5.788 5.781 45.996", "Al 3.863 5.781 48.090", "Al 1.938 5.782 50.223", "Al 0.010 5.782 52.295", "Al 5.788 3.857 43.880", "Al 3.863 3.857 45.993", "Al 1.939 3.857 48.079", "Al 0.013 3.857 50.223", "Al 5.784 3.857 52.295"], "doped": ["Si 3.554 3.855 7.651", "Si 3.903 5.779 8.936", "Si 5.822 1.931 10.296", "Si 5.785 3.856 11.657", "Si 0.010 0.006 13.019", "Si 0.012 1.931 14.381", "Si 1.937 5.781 15.743", "Si 1.936 0.006 17.105", "Si 3.555 0.004 7.650", "Si 3.902 1.929 8.935", "Si 5.823 5.780 10.297", "Si 5.785 0.006 11.657", "Si 0.011 3.856 13.019", "Si 0.012 5.781 14.381", "Si 1.937 1.931 15.743", "Si 1.936 3.856 17.105", "Si 7.404 3.855 7.651", "Si 0.053 5.780 8.936", "Si 1.973 1.931 10.296", "Si 1.936 3.856 11.657", "Si 3.860 0.007 13.019", "Si 3.862 1.931 14.381", "Si 5.786 5.781 15.743", "Si 5.786 0.007 17.105", "Si 7.404 0.006 7.651", "Si 0.053 1.931 8.936", "Si 1.973 5.781 10.296", "Si 1.935 0.006 11.657", "Si 3.860 3.856 13.019", "Si 3.862 5.781 14.381", "Si 5.786 1.931 15.743", "Si 5.786 3.856 17.105", "H 2.081 3.857 7.450", "H 4.120 3.857 6.277", "H 2.081 0.005 7.448", "H 4.121 0.006 6.277", "H 0.270 3.855 6.277", "H 5.930 3.857 7.449", "H 5.930 0.009 7.451", "H 0.269 0.007 6.277", "Si 3.861 3.856 18.468", "Si 3.860 5.781 19.831", "Si 5.785 1.931 21.192", "Si 5.785 3.855 22.555", "Si 0.010 0.008 23.918", "Si 0.009 1.931 25.283", "Si 1.934 5.781 26.638", "Si 1.935 0.004 28.003", "Si 3.858 3.863 29.369", "Si 3.861 0.006 18.468", "Si 3.860 1.931 19.830", "Si 5.785 5.781 21.193", "Si 5.785 0.007 22.555", "Si 0.010 3.855 23.918", "Si 0.009 5.781 25.277", "Si 1.936 1.932 26.644", "Si 1.935 3.860 28.004", "Si 3.858 0.001 29.369", "Si 0.011 3.856 18.467", "Si 0.011 5.781 19.830", "Si 1.935 1.931 21.192", "Si 1.935 3.855 22.555", "Si 3.860 0.007 23.916", "Si 3.859 1.931 25.280", "Si 5.783 5.781 26.638", "Si 5.782 0.004 28.004", "Si 0.009 3.859 29.364", "Si 0.011 0.006 18.467", "Si 0.011 1.932 19.829", "Si 1.935 5.781 21.193", "Si 1.935 0.007 22.555", "Si 3.860 3.855 23.916", "Si 3.859 5.781 25.277", "Si 5.782 1.932 26.645", "Si 5.782 3.860 28.004", "Si 0.009 0.004 29.363", "Si 3.858 5.782 30.746", "Si 5.783 1.932 32.077", "Si 5.772 3.842 33.451", "Si 0.010 0.009 34.795", "P 0.010 1.930 36.105", "Si 3.858 1.932 30.718", "Si 5.792 5.782 32.105", "Si 5.771 0.021 33.452", "Si 0.010 3.853 34.794", "Si 0.010 5.780 36.195", "Al 5.844 1.929 37.637", "Al 3.861 1.930 39.720", "Al 1.943 1.930 41.798", "Al 1.934 0.011 39.620", "Al 0.012 0.003 41.741", "Al 5.766 5.782 37.686", "Al 3.861 5.779 39.710", "Al 1.932 5.780 41.806", "Al 1.934 3.849 39.621", "Al 0.011 3.857 41.742", "Si 0.009 5.781 30.730", "Si 1.934 1.931 32.077", "Si 1.947 3.842 33.452", "Si 3.859 0.021 34.829", "Si 3.859 1.932 36.208", "Si 0.009 1.931 30.718", "Si 1.924 5.782 32.107", "Si 1.947 0.021 33.453", "Si 3.860 3.843 34.829", "Si 3.859 5.781 36.155", "Al 1.875 1.932 37.639", "Al 0.011 1.930 39.721", "Al 5.780 1.930 41.798", "Al 5.787 0.011 39.621", "Al 3.861 -0.003 41.764", "Al 1.953 5.777 37.686", "Al 0.011 5.780 39.682", "Al 5.790 5.780 41.806", "Al 5.787 3.849 39.619", "Al 3.862 3.864 41.765", "Al 3.862 1.931 43.931", "Al 1.935 1.931 46.001", "Al 0.013 1.932 48.091", "Al 5.788 1.932 50.223", "Al 3.859 1.932 52.295", "Al 1.936 0.007 43.883", "Al 0.012 0.005 45.991", "Al 5.787 0.006 48.081", "Al 3.863 0.007 50.223", "Al 1.935 0.007 52.295", "Al 3.862 5.781 43.930", "Al 1.936 5.781 45.997", "Al 0.013 5.781 48.091", "Al 5.788 5.782 50.223", "Al 3.859 5.782 52.295", "Al 1.936 3.855 43.883", "Al 0.012 3.857 45.992", "Al 5.787 3.857 48.081", "Al 3.863 3.857 50.223", "Al 1.935 3.857 52.295", "Al 0.012 1.931 43.918", "Al 5.789 1.931 46.001", "Al 3.863 1.932 48.091", "Al 1.938 1.932 50.223", "Al 0.010 1.932 52.295", "Al 5.787 0.007 43.883", "Al 3.862 0.006 46.001", "Al 1.938 0.006 48.081", "Al 0.013 0.007 50.223", "Al 5.784 0.007 52.295", "Al 0.012 5.780 43.915", "Al 5.788 5.781 45.997", "Al 3.863 5.781 48.090", "Al 1.938 5.782 50.223", "Al 0.010 5.782 52.295", "Al 5.787 3.855 43.883", "Al 3.862 3.856 46.001", "Al 1.938 3.857 48.081", "Al 0.013 3.857 50.223", "Al 5.784 3.857 52.295"]}, "notes_on_the_results": {"warnings": ["In r²SCAN the fit leaves Al under a mean pressure of 4.2 GPa, which can move a misfitting dopant's energy there by tenths of an eV from a relaxed film's.", "In r²SCAN a site about halfway to the interior of Si differs from the like site there by −0.22 eV, so that reference depends on its depth or its neighbours.", "In r²SCAN the segregation energy from Si changes by +0.22 eV at the lower density, so the main value isn't a lone dopant's."]}, "run_times": ["r²SCAN relaxation in our DFT code, 21 runs (156 atoms): 60 to 201 s each on 16 vCPUs (AMD EPYC).", "search of the dopant's sites with the learned potential PET-MAD (156 atoms): 469 s on 16 vCPUs (AMD EPYC).", "r²SCAN single point in our DFT code, 20 runs (1 to 156 atoms): 3 to 308 s each on 16 vCPUs (AMD EPYC).", "HSE06 single point in our DFT code, 7 runs (156 atoms): 143 to 292 s each on 32 vCPUs (AMD EPYC).", "HSE06 single point in our DFT code (156 atoms): 255 s on 16 vCPUs (AMD EPYC).", "r²SCAN relaxation in our DFT code, 7 runs (624 atoms): 325 to 665 s each on 60 vCPUs (Intel Xeon).", "r²SCAN single point in our DFT code, 3 runs (624 atoms): 280 to 410 s each on 32 vCPUs (AMD EPYC).", "r²SCAN band edges of a bulk crystal in our DFT code, 2 runs (2 atoms): 5 s each on 16 vCPUs (AMD EPYC).", "HSE06 band edges of a bulk crystal in our DFT code (2 atoms): 7 s on 16 vCPUs (AMD EPYC)."]}